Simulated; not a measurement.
{"formula": "C10H10Cl2Cr2N2O6", "space_group": "P2_1/c", "property": "spin–orbit splittings at the band edges", "method": {"name": "r²SCAN with spin–orbit coupling", "program": "dft", "known_error": "In our tests on 11 semiconductors with no atom heavier than tellurium, r²SCAN's split-off energies were typically 5% under the measured ones (in Carrier and Wei, arXiv:cond-mat/0403409), while its gaps are usually too narrow, and its spin splittings have had only one test against measurement (Sakano et al., arXiv:1205.3005)."}, "notes": ["The bands, and so the gap, were made self-consistent with spin–orbit coupling, with no atom moved.", "The crystal has an inversion, which with time reversal keeps every level twofold, so no band's spins are split.", "Coordinates of k are in the reciprocal axes of the conventional cell.", "The remaining notes are on the crystal's structure and ground state.", "In a crystal of molecules, the gap in r²SCAN+rVV10 was typically 35 to 45% narrower than by G₀W₀ in our tests."], "structure": {"cell": {"a": 5.444, "b": 11.476, "c": 12.189, "beta": 109.87}, "sites": [["N", "4e", 0.0548, 0.2027, 0.4543], ["H", "4e", 0.0653, 0.1155, 0.4376], ["H", "4e", 0.1551, 0.6683, 0.9374], ["H", "4e", 0.2045, 0.6221, 0.398], ["H", "4e", 0.2448, 0.0454, 0.8776], ["H", "4e", 0.2675, 0.2579, 0.8481], ["Cr", "4e", 0.4604, 0.5169, 0.8067], ["C", "4e", 0.0135, 0.0632, 0.9916], ["C", "4e", 0.0741, 0.737, 0.9752], ["C", "4e", 0.0984, 0.6461, 0.4553], ["C", "4e", 0.1519, 0.1037, 0.9212], ["C", "4e", 0.1688, 0.2214, 0.9036], ["O", "4e", 0.1887, 0.0289, 0.3145], ["O", "4e", 0.2997, 0.5139, 0.0782], ["O", "4e", 0.5056, 0.033, 0.1928], ["Cl", "4e", 0.4454, 0.7059, 0.7906]], "relaxed_in": "r²SCAN+rVV10", "starting_structure": "a measured one from the Crystallography Open Database"}, "values": {"r²SCAN_gap_without_the_coupling_eV": 2.82, "r²SCAN_gap_with_the_coupling_eV": 2.82, "valence_top_at": "zone-boundary point k = (0.5, 0.5, −0.5)", "conduction_bottom_at": "zone-boundary point k = (0.5, 0, 0)", "valence_spin_splitting_meV": 0, "valence_spin_splitting_coefficient_α_eV_Å": 0, "conduction_spin_splitting_meV": 0, "conduction_spin_splitting_coefficient_α_eV_Å": 0}, "ground_state": {"method": "r²SCAN+rVV10", "program": "dft", "energy_above_hull_meV_per_atom": 341, "magnetic_order": "none"}, "notes_on_the_results": {"notes": ["Without the coupling, neither edge is a threefold level that lies clear of the other bands, so no split-off energy is given.", "The remaining notes are on the crystal's structure and ground state.", "Its volume ends 8% smaller than in the measured structure from which it began. The calculation leaves out thermal and zero-point expansion."]}, "run_times": {"this_property": ["r²SCAN single point, 2 runs (64 atoms): 12 s (12 k-points) and 37 s (72 k-points) on 16 vCPUs (Intel Xeon).", "r²SCAN single point with band energies, 3 runs (64 atoms, 12 k-points): from 19 s (bands at 10 k-points) to 55 s (bands at 49 k-points) on 16 vCPUs (Intel Xeon), summing to 2.1 min.", "r²SCAN+SOC single point with band energies (64 atoms, 12 k-points, with a search for the band edges over many further k-points): 1.8 min on 16 vCPUs (Intel Xeon).", "Together these used 75 vCPU-minutes."]}}